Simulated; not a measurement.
{"formula": "Zr3Co2CuAl3", "space_group": "P-62m", "property": "magnetocrystalline anisotropy and orbital moments", "method": {"name": "r²SCAN with spin–orbit coupling, in the projected form, by second variation, summed by tetrahedra, without the spins' canting", "program": "dft", "known_error": "On 20 ferromagnetic metals in our tests, given their measured structures and orders, it had the measured easy direction for 16 and the anisotropy constant within a factor of two for 10, but another order can reverse its sign. r²SCAN has no unique form for spins that can tilt. On 60 random magnets with small cells, in the DFT code but with smearing, older PAW data and coarser k-meshes, the spin–orbit part in its multicollinear form, which we trust less, differed from the projected form's by a median of 21%, and had the other sign for 6."}, "notes": ["The anisotropy is for 0 K, and includes the dipolar energy. We haven't tested the orbital moments against measurements.", "The remaining notes are on the crystal's structure and ground state.", "r²SCAN can give a metal moments that are too large, or that the real one lacks, and can choose the wrong order."], "values": {"anisotropy_constant_MJ_per_m3": -0.48, "anisotropy_energy_meV_per_magnetic_atom": -0.22, "easy_plane_at_right_angles_to": "c", "direction_is_clear_of_the_k_point_error": true, "orbital_moments_μB": {"spins along c": {"Co": 0.045}, "spins along a": {"Co": 0.052}}}, "structure": {"cell": {"a": 7.062, "c": 3.348}, "sites": [["Zr", "3f", 0.4072, 0, 0], ["Co", "2d", "1/3", "2/3", 0.5], ["Cu", "1a", 0, 0, 0], ["Al", "3g", 0.7426, 0, 0.5]], "relaxed_in": "r²SCAN", "starting_structure": "a calculated one from the Open Quantum Materials Database"}, "ground_state": {"method": "r²SCAN", "program": "dft", "energy_above_hull_meV_per_atom": 0, "magnetic_order": "antiferromagnetic"}, "notes_on_the_results": {"notes": ["In the calculated order, spins are parallel out to 3.35 Å, and opposed in all of the Co–Co pairs at 4.08 Å and in all at 5.28 Å. The real crystal's pattern can be another.", "Spin–orbit coupling is added to the collinear state by second variation. In r²SCAN the spin moments within atomic spheres are Co ±1.21 μB.", "The spins lie in the plane at right angles to c. Along c they cost 0.218 meV per magnetic atom more, so K = −0.48 MJ/m³, to within about 0.01 from the k-points and how they are summed.", "In meV per magnetic atom, the energy along a less that along c is made of −0.226 from spin–orbit coupling in second variation with smearing, +0.003 from removing the smearing and +0.006 from the dipolar fields between the atoms (without a sample's shape). Half the change in each element's spin–orbit energy is Zr −0.024, Co −0.202, Cu +0.003, Al +0.003. That splits what two elements cause together equally between them, and would add up to the first part if second order were exact.", "Orbital moments are means over a site's atoms, projected on orthogonalised (Löwdin) atomic orbitals, in second variation, and positive where parallel to the atom's spin.", "The dipolar part is summed over the spin density of the run without spin–orbit coupling. It leaves out each atom's field on itself, taking an atom to be all the points that lie nearest to it. With touching spheres as the atoms, it would be +0.005 meV per magnetic atom, in place of +0.006.", "In its projected form, r²SCAN sees the spin density only along the direction that is being tested, so a tilt of the spins away from that direction has no exchange field. Symmetry lets the spins cant when they lie along some of these directions. The projected form leaves out the energy of that canting, which can exceed the whole anisotropy, and reverse its sign.", "The finest k-mesh has 2,376 points. The directions' energies are summed on it by tetrahedra, which have no smearing but converge more slowly with the k-mesh. The density, the spin and orbital moments and the elements' shares have a Gaussian smearing of 0.1 eV. The PAW data and the cutoff, of 561 eV, are the defaults of the DFT code."]}, "run_times": {"this_property": ["r²SCAN single point (9 atoms, 297 k-points, spin-polarised): 43 s on 4 vCPUs (Intel Xeon).", "NumPy and SciPy, dipolar sum over the spin density: 8 s on 4 vCPUs (Intel Xeon).", "r²SCAN single point with force-theorem magnetic anisotropy, continued from the converged state (9 atoms, 297 k-points, 2,376-point k-mesh for the non-self-consistent bands, spin-polarised): 7.3 min on 4 vCPUs (Intel Xeon).", "Together these used 33 vCPU-minutes."]}}